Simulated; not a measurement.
{"formula": "Rb2Tl3InCl6", "space_group": "C2/m", "property": "Bader charges", "method": {"name": "r²SCAN+rVV10, with Bader's analysis of the density", "program": "our DFT code", "known_error": "In our tests on over 100 crystals, our DFT code's and VASP's mean charges of an element differed by 0.01 e in the median, and by about 0.3 e at most, in perchlorates, where our DFT code's match a calculation with all the electrons."}, "notes": ["A Bader charge is not an oxidation state: in a salt it's usually smaller, and in an alloy it also counts how the atoms share the space.", "Our own script averages the atoms' charges, and gives any maximum of the density on a bond between two like atoms of a non-metal or metalloid to those atoms.", "The values leave out spin–orbit coupling.", "The remaining notes are on the crystal's structure and ground state.", "Without spin–orbit coupling, the gap in r²SCAN+rVV10 of a halide of Tl or Pb is typically about 10% too narrow.", "With spin–orbit coupling a gap in r²SCAN+rVV10 is usually too narrow, so it needn't be nearer the real one than the gap without."], "structure": {"cell": {"a": 19.768, "b": 4.541, "c": 9.071, "beta": 103.33}, "sites": [["Rb", "4i", 0.3346, 0, 0.1702], ["Tl", "2a", 0, 0, 0], ["Tl", "4i", 0.3329, 0, 0.6671], ["In", "2c", 0, 0, 0.5], ["Cl", "4i", 0.1657, 0, 0.0839], ["Cl", "4i", 0.1644, 0, 0.5775], ["Cl", "4i", 0.498, 0, 0.7475]], "relaxed_in": "r²SCAN+rVV10", "starting_structure": "a calculated one from the Alexandria database"}, "values": {"mean_charges_e": {"Rb": 0.85, "Tl": 0.73, "In": 0.78, "Cl": -0.78}, "mean_basin_volumes_Å3": {"Rb": 28.0, "Tl": 32.8, "In": 31.8, "Cl": 34.9}}, "ground_state": {"method": "r²SCAN+rVV10", "program": "our DFT code", "energy_above_hull_meV_per_atom": 56, "magnetic_order": "none"}, "run_times": {"this_property": ["Our DFT code, r²SCAN+rVV10 single point with Bader charges (12 atoms, 96 k-points): 13 s on 16 vCPUs (Intel Xeon)."]}}